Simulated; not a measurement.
{"formula": "In3TeSe3", "space_group": "R-3", "property": "Bader charges", "method": {"name": "r²SCAN+rVV10, with Bader's analysis of the density", "program": "our DFT code", "known_error": "In our tests on over 100 crystals, our DFT code's and VASP's mean charges of an element differed by 0.01 e in the median, and by about 0.3 e at most, in perchlorates, where our DFT code's match a calculation with all the electrons."}, "notes": ["A Bader charge is not an oxidation state: in a salt it's usually smaller, and in an alloy it also counts how the atoms share the space.", "Our own script averages the atoms' charges, and gives any maximum of the density on a bond between two like atoms of a non-metal or metalloid to those atoms.", "Electrons between the atoms, as in an electride, count as an atom's unless the density has a maximum there.", "The values leave out spin–orbit coupling."], "structure": {"cell": {"a": 6.995, "c": 29.294}, "sites": [["In", "18f", 0.0003, 0.3521, 0.4285], ["Te", "6c", 0, 0, 0.1668], ["Se", "18f", 0.0008, 0.3174, 0.6149]], "relaxed_in": "r²SCAN+rVV10", "starting_structure": "a calculated one from the Alexandria database"}, "values": {"mean_charges_e": {"In": 0.95, "Te": -0.64, "Se": -0.74}, "mean_basin_volumes_Å3": {"In": 22.5, "Te": 37.0, "Se": 33.8}}, "ground_state": {"method": "r²SCAN+rVV10", "program": "our DFT code", "energy_above_hull_meV_per_atom": 109, "magnetic_order": "none"}, "run_times": {"this_property": ["Our DFT code, r²SCAN+rVV10 single point with Bader charges (14 atoms, 196 k-points): 27 s on 16 vCPUs (AMD EPYC)."]}}